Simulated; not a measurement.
{"formula": "Sr2Au5Si3", "space_group": "Ibam", "property": "Bader charges", "method": {"name": "r²SCAN, with Bader's analysis of the density", "program": "our DFT code", "known_error": "In our tests on over 100 crystals, our DFT code's and VASP's mean charges of an element differed by 0.01 e in the median, and by about 0.3 e at most, in perchlorates, where our DFT code's match a calculation with all the electrons."}, "notes": ["Sites are numbered by element in the order of the structure's list, and are given only where an element's atoms differ by 0.05 e or more.", "A Bader charge is not an oxidation state: in a salt it's usually smaller, and in an alloy it also counts how the atoms share the space.", "Our own script averages the atoms' charges, and gives any maximum of the density on a bond between two like atoms of a non-metal or metalloid to those atoms.", "Electrons between the atoms, as in an electride, count as an atom's unless the density has a maximum there.", "The values leave out spin–orbit coupling."], "values": {"mean_charges_e": {"Sr": 1.45, "Au": -0.89, "Si": 0.51}, "charges_of_unlike_sites_e": {"Au1": -0.83, "Au2": -0.71, "Au3": -1.09}, "mean_basin_volumes_Å3": {"Sr": 18.1, "Au": 24.7, "Si": 15.7}}, "structure": {"cell": {"a": 10.279, "b": 12.767, "c": 6.301}, "sites": [["Sr", "8j", 0.2482, 0.3711, 0], ["Au", "4a", 0, 0, 0.25], ["Au", "8g", 0, 0.2357, 0.25], ["Au", "8j", 0.1339, 0.6094, 0], ["Si", "4b", 0.5, 0, 0.25], ["Si", "8j", 0.1287, 0.1224, 0]], "relaxed_in": "r²SCAN", "starting_structure": "a calculated one from the Alexandria database"}, "ground_state": {"method": "r²SCAN", "program": "our DFT code", "energy_above_hull_meV_per_atom": 32, "magnetic_order": "none"}, "run_times": {"this_property": ["Our DFT code, r²SCAN single point with Bader charges (20 atoms, 256 k-points): 34 s on 16 vCPUs (Intel Xeon)."]}}